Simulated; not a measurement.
{"formula": "Ba2HfO4", "space_group": "Pbam", "property": "spin–orbit splittings at the band edges", "method": {"name": "r²SCAN with spin–orbit coupling", "program": "dft", "known_error": "In our tests on 11 semiconductors with no atom heavier than tellurium, r²SCAN's split-off energies were typically 5% under the measured ones (in Carrier and Wei, arXiv:cond-mat/0403409), while its gaps are usually too narrow, and its spin splittings have had only one test against measurement (Sakano et al., arXiv:1205.3005)."}, "notes": ["The bands, and so the gap, were made self-consistent with spin–orbit coupling, with no atom moved.", "The crystal has an inversion, which with time reversal keeps every level twofold, so no band's spins are split.", "Coordinates of k are in the reciprocal axes of the conventional cell.", "The remaining notes are on the crystal's structure and ground state.", "The gap in r²SCAN is typically 20 to 30% too narrow, by our tests."], "caution": "The crystal's structure or ground state is in some doubt; see the notes after the results.", "structure": {"cell": {"a": 6.434, "b": 10.695, "c": 3.423}, "sites": [["Ba", "4g", 0.0623, 0.3229, 0], ["Hf", "2b", 0, 0, 0.5], ["O", "4g", 0.1966, 0.0477, 0], ["O", "4h", 0.1274, 0.8236, 0.5]], "relaxed_in": "r²SCAN", "starting_structure": "a guess, made by putting other elements into a known structure and scaling its cell"}, "values": {"r²SCAN_gap_without_the_coupling_eV": 3.45, "r²SCAN_gap_with_the_coupling_eV": 3.45, "valence_top_at": "near k = (0.25, 0, 0.5)", "conduction_bottom_at": "Γ", "valence_spin_splitting_meV": 0, "valence_spin_splitting_coefficient_α_eV_Å": 0, "conduction_spin_splitting_meV": 0, "conduction_spin_splitting_coefficient_α_eV_Å": 0}, "ground_state": {"method": "r²SCAN", "program": "dft", "energy_above_hull_meV_per_atom": 143, "magnetic_order": "none"}, "notes_on_the_results": {"notes": ["Without the coupling, neither edge is a threefold level that lies clear of the other bands, so no split-off energy is given.", "The remaining notes are on the crystal's structure and ground state.", "The crystal lies 143 meV per atom above another structure of this formula, one from the Materials Project in space group I4/mmm."]}, "run_times": {"this_property": ["r²SCAN+SOC single point with band energies (14 atoms, 48 k-points, with a search for the band edges over many further k-points): 20 s on 16 vCPUs (AMD EPYC)."]}}